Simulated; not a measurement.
{"property": "hyperfine couplings of a paramagnetic defect, as ESR and ENDOR would see them", "host": "α-Al₂O₃", "formula": "Al2O3", "defect": "Hf on a site of Al next to N on a site of O", "symbol": "Hf_Al–N_O", "charge": 1, "spin_S": "1/2", "method": "Every coupling is calculated by DFT, and not measured, in the plane-wave PAW program VASP 6.6.1 (a patched build), with the tensors as in Szász, Hornos, Marsman and Gali (Phys. Rev. B 88, 075202). Each is under its method's name: the screened hybrid HSE06; DD-PBE0, an unscreened hybrid with a share of 1/ε∞ = 0.322 of exact exchange (with ε∞ from r²SCAN in our DFT code); the meta-GGA r²SCAN; or the GGA PBEsol. With less exact exchange a trapped carrier tends to spread further. The cell has 190 sites, on r²SCAN's lattice from our DFT code, with the Γ point alone, a cutoff of 400 eV and the PAW files Al_GW, Hf_sv, N and O. The starting structure and the spin came from an earlier search over sites, shapes and spins, in r²SCAN and HSE06 in our DFT code. HSE06 relaxed it at that spin, aiming at forces under 0.05 eV/Å. Each method was then made self-consistent at that one structure and spin, from HSE06's orbitals. The contact term includes VASP's perturbative term for the core's polarisation at N and O, which VASP finds with a GGA's potential in every method. It leaves out the frozen core's polarisation at Al and Hf. No quadrupole coupling is given for Hf, as the field gradient there depends too much on the PAW file or on spin–orbit coupling. The calculation is scalar-relativistic, with no spin–orbit coupling, and so has no g shift and no orbital term. It has no vibrations either. Nuclear spins, moments and abundances are from EasySpin's table, after Stone (IAEA INDC(NDS)-0658 and 0650).", "lab_check": "For nuclei other than transition-metal guests' own, the method passed its check against 73 measured couplings of 45 centres: HSE06's median error in a coupling's size was 7%, with 65 within 30%. DD-PBE0's was 7%, r²SCAN's 10% and PBEsol's 19%. HSE06's median error in 16 measured quadrupole couplings' sizes was 8%, and 58 of 71 centres had the point group of their source's model. Signs weren't checked, and many of the measured values were read from abstracts or from others' tables. Another 8 measured centres have no finished calculation.", "known_error": "In tests in HSE06 on a few centres, the largest coupling of the atom with the most spin changed by up to 7% in a cell twice as large (5 centres, in SiC, AlN, Si₃N₄ and HfO₂), by up to 3% with a higher cutoff and finer grids (9 centres), and by under 1% when relaxed further (10). In the first two of those tests, weaker couplings changed by up to 11% and 6%. All of those were at the Γ point. For five more centres in smaller cells of InGaZnO₄, In₂O₃ and ZnO, three of them at a mean-value point, the higher cutoff and finer grids changed none by over 4%. In narrower gaps the spin reaches further, and the errors are larger: for Se⁺ in Si, in PBEsol, 512 sites on a mesh changed the nearest Si's coupling by about 20%, and a weaker one by over a factor of two. Each PAW file was tested on a few small radicals or free ions, against all-electron X2C in PySCF in the same functional, with the coupling's operator by our own code. Each isotope below has VASP's error in a for the worst test with s-like spin, and for the worst with pure p or d spin, whose a comes from polarisation alone, where there was such a test. Those errors are percentages of the all-electron HSE06 value, and a positive one lies on the side away from zero. With p or d spin, much of r²SCAN's and PBEsol's difference from HSE06 in a is this error in the core's treatment, so b and the atoms' spins compare the functionals more fairly. The field gradients weren't tested in that way. Quadrupole couplings of B, Zn, Ga, Ge and In may be somewhat off. Searching 61 defects again, with three times the random moves, found a lower state at 7 of their 183 stable charges (4%).", "definitions": "Couplings are for H = S·A·I, with the state's whole spin S, and include the sign of the isotope's magnetic moment. The isotropic part a is the contact term. The axial part b is half of the dipolar principal value of largest size, so an axial tensor has a + 2b along its axis and a − b across it. At g = 2, 28.0 MHz splits a line by 1 mT. Vzz is the electric field gradient's principal value of largest size, and η is |Vxx − Vyy|/|Vzz|. In the methods other than HSE06, b and Vzz are from the principal values whose axes lie nearest to HSE06's. An atom's spin is the net spin, in electrons, of all the space that is nearer to it than to any other atom, so a vacancy's is shared among its neighbours. The parts by angular momentum are those within its PAW sphere, which misses much of a diffuse orbital and can take in some of a neighbour's. Places are in Å from the defect's middle. They and the axes are in the Cartesian frame of the primitive cell below. A small v is a vacancy.", "notes": ["The quadrupole coupling of Al may be somewhat too small, through its PAW file."], "structure_in_HSE06": {"in_words": "One Hf lies on a 6-fold site of Al, with 5 O at 1.97 to 2.14 Å and 1 N at 2.16 Å. One N lies on a 4-fold site of O, with 3 Al at 1.91 to 2.06 Å and 1 Hf at 2.16 Å. Those two atoms are 2.16 Å apart.", "atoms_as_element_x_y_z_spin": ["Hf -0.39 0.67 0.75 0.01", "N 0.39 -0.67 -0.75 0.82", "Al -0.43 -2.18 -1.58 0.00", "Al 2.08 -0.80 0.18 0.00", "O 1.39 0.54 1.56 0.00", "O -1.25 2.27 1.52 0.01", "O -1.40 -0.87 1.50 0.02", "Al -0.49 0.62 -2.08 0.01", "O 0.28 2.00 -0.72 0.01", "O -1.95 0.61 -0.72 0.00"]}, "spin_on_all_atoms_by_element": {"HSE06": {"Al": 0.01, "Hf": 0.01, "N": 0.82, "O": 0.16}, "DD-PBE0": {"Al": 0.01, "Hf": 0.01, "N": 0.83, "O": 0.14}, "r²SCAN": {"Al": 0.0, "Hf": 0.01, "N": 0.79, "O": 0.19}, "PBEsol": {"Al": 0.01, "Hf": 0.01, "N": 0.72, "O": 0.25}}, "isotopes": {"¹⁴N": {"I": "1", "γ/2π_MHz/T": 3.078, "Q_barn": 0.02044, "natural_abundance_percent": 99.632, "tests_on_radicals": {"with s-like spin": {"all_electron_a_in_HSE06_MHz": 127, "VASP's_error_percent": {"HSE06": 2, "r²SCAN": 13, "PBEsol": 5}}, "with pure p spin": {"all_electron_a_in_HSE06_MHz": 26.2, "VASP's_error_percent": {"HSE06": 6, "r²SCAN": 67, "PBEsol": 22}}, "VASP's_error_in_b_in_HSE06_percent": 3}}, "¹⁷⁷Hf": {"I": "7/2", "γ/2π_MHz/T": 1.728, "Q_barn": 3.37, "natural_abundance_percent": 18.6, "tests_on_radicals": {"with pure d spin": "none", "with s-like spin": {"all_electron_a_in_HSE06_MHz": 511, "VASP's_error_percent": {"HSE06": 10, "r²SCAN": 10, "PBEsol": 12}}, "VASP's_error_in_b_in_HSE06_percent": -7}}, "¹⁷O": {"I": "5/2", "γ/2π_MHz/T": -5.774, "Q_barn": -0.0256, "natural_abundance_percent": 0.038, "tests_on_radicals": {"with s-like spin": {"all_electron_a_in_HSE06_MHz": -275, "VASP's_error_percent": {"HSE06": 3, "r²SCAN": 15, "PBEsol": 6}}, "with pure p spin": {"all_electron_a_in_HSE06_MHz": -58.8, "VASP's_error_percent": {"HSE06": 5, "r²SCAN": 69, "PBEsol": 19}}, "VASP's_error_in_b_in_HSE06_percent": 2}}, "²⁷Al": {"I": "5/2", "γ/2π_MHz/T": 11.103, "Q_barn": 0.1466, "natural_abundance_percent": 100.0, "tests_on_radicals": {"with s-like spin": {"all_electron_a_in_HSE06_MHz": 640, "VASP's_error_percent": {"HSE06": -1, "r²SCAN": -5, "PBEsol": 0}}, "with pure p spin": {"all_electron_a_in_HSE06_MHz": -118, "VASP's_error_percent": {"HSE06": 4, "r²SCAN": 11, "PBEsol": -4}}, "VASP's_error_in_b_in_HSE06_percent": 0}}}, "about_the_shells": "No symmetry was imposed on the runs. The approximate point group has those of the crystal's operations that keep the nearby atoms within 0.07 Å (0.2 Å in a flexible network, if its bonds match), and the main spins and their couplings within 15%, in HSE06 or on a mesh if one was run. Spins and tensors are averaged over it, since the supercell and its k-point often have less symmetry than the defect. Where they split like nuclei by more than that, the group found is too low. A shell is the nuclei of one element that lie about as far from the defect's middle and whose principal values match within about 5% of the largest, by symmetry or by chance. Its values are their mean, and its place, neighbours and axis are those of one of them. Only the defect's own atoms, those with the most spin and the most strongly coupled are given, and none that lies nearly as close to the defect's image in the next cell. The values are for one frozen structure, whose spin can be gathered on fewer atoms than ESR finds. A real centre that hops or tunnels between like distortions shows their average, and one on another of the host's sites may differ.", "approximate_point_group": "C1", "shells": [{"nucleus": "¹⁴N", "count": 1, "role": "the defect's own and the one with the most spin in HSE06", "place_Å": "0.39 -0.67 -0.75", "neighbours": "3 Al at 1.91 to 2.06 Å and 1 Hf at 2.16 Å", "spin_on_each_atom": {"HSE06": 0.816, "DD-PBE0": 0.831, "r²SCAN": 0.794, "PBEsol": 0.723}, "spin_in_its_sphere_in_HSE06": {"s": 0.018, "p": 0.523}, "isotropic_a_MHz": {"HSE06": 22.2, "DD-PBE0": 23.4, "r²SCAN": 45.7, "PBEsol": 18.0}, "core's_part_of_a_in_HSE06_MHz": -37.3, "axial_b_MHz": {"HSE06": 37.8, "DD-PBE0": 38.3, "r²SCAN": 37.5, "PBEsol": 33.5}, "principal_values_in_HSE06_MHz": [97.8, -15.8, -15.5], "axis_of_b_in_HSE06": "-0.58 -0.27 0.77", "quadrupole_coupling_eQVzz/h_MHz": {"HSE06": 5.99, "DD-PBE0": 6.09, "r²SCAN": 5.82, "PBEsol": 5.26}, "η_in_HSE06": 0.12}, {"nucleus": "¹⁷⁷Hf", "count": 1, "role": "the defect's own", "place_Å": "-0.39 0.67 0.75", "from_the_nearest_atom_with_the_most_spin_Å": 2.16, "neighbours": "5 O at 1.97 to 2.14 Å and 1 N at 2.16 Å", "spin_on_each_atom": {"HSE06": 0.015, "DD-PBE0": 0.015, "r²SCAN": 0.013, "PBEsol": 0.014}, "spin_in_its_sphere_in_HSE06": {"s": 0.001, "p": 0.005, "d": 0.004}, "isotropic_a_MHz": {"HSE06": 44.0, "DD-PBE0": 45.1, "r²SCAN": 41.4, "PBEsol": 38.4}, "axial_b_MHz": {"HSE06": 9.84, "DD-PBE0": 9.68, "r²SCAN": 10.2, "PBEsol": 10.7}, "principal_values_in_HSE06_MHz": [63.7, 34.5, 33.7], "axis_of_b_in_HSE06": "-0.36 0.76 0.54"}, {"nucleus": "¹⁷O", "count": 1, "place_Å": "1.20 0.73 -2.81", "from_the_nearest_atom_with_the_most_spin_Å": 2.62, "neighbours": "4 Al at 1.85 to 2.02 Å", "spin_on_each_atom": {"HSE06": 0.044, "DD-PBE0": 0.042, "r²SCAN": 0.049, "PBEsol": 0.059}, "spin_in_its_sphere_in_HSE06": {"s": 0.002, "p": 0.038}, "isotropic_a_MHz": {"HSE06": -15.4, "DD-PBE0": -16.4, "r²SCAN": -17.3, "PBEsol": -10.8}, "core's_part_of_a_in_HSE06_MHz": 6.17, "axial_b_MHz": {"HSE06": -7.9, "DD-PBE0": -7.47, "r²SCAN": -8.69, "PBEsol": -9.76}, "principal_values_in_HSE06_MHz": [-31.2, -7.52, -7.49], "axis_of_b_in_HSE06": "-0.23 -0.58 0.78", "quadrupole_coupling_eQVzz/h_MHz": {"HSE06": 2.31, "DD-PBE0": 2.31, "r²SCAN": 2.18, "PBEsol": 2.15}, "η_in_HSE06": 0.52}, {"nucleus": "²⁷Al", "count": 1, "place_Å": "2.08 -0.80 0.18", "from_the_nearest_atom_with_the_most_spin_Å": 1.93, "neighbours": "5 O at 1.81 to 2.04 Å and 1 N at 1.93 Å", "spin_on_each_atom": {"HSE06": 0.0, "DD-PBE0": 0.0, "r²SCAN": -0.002, "PBEsol": 0.0}, "spin_in_its_sphere_in_HSE06": {"s": -0.003, "p": -0.003, "d": 0.001}, "isotropic_a_MHz": {"HSE06": -22.8, "DD-PBE0": -23.5, "r²SCAN": -24.3, "PBEsol": -20.5}, "axial_b_MHz": {"HSE06": 1.33, "DD-PBE0": 1.35, "r²SCAN": 1.09, "PBEsol": 1.15}, "principal_values_in_HSE06_MHz": [-24.2, -24.1, -20.2], "axis_of_b_in_HSE06": "0.68 -0.07 0.73", "quadrupole_coupling_eQVzz/h_MHz": {"HSE06": 4.29, "DD-PBE0": 4.32, "r²SCAN": 4.21, "PBEsol": 4.27}, "η_in_HSE06": 0.94}, {"nucleus": "²⁷Al", "count": 1, "place_Å": "-0.43 -2.18 -1.58", "from_the_nearest_atom_with_the_most_spin_Å": 1.91, "neighbours": "5 O at 1.86 to 2.00 Å and 1 N at 1.91 Å", "spin_on_each_atom": {"HSE06": 0.001, "DD-PBE0": 0.001, "r²SCAN": -0.001, "PBEsol": 0.001}, "spin_in_its_sphere_in_HSE06": {"s": -0.002, "p": -0.003, "d": 0.001}, "isotropic_a_MHz": {"HSE06": -19.6, "DD-PBE0": -20.2, "r²SCAN": -21.3, "PBEsol": -18.1}, "axial_b_MHz": {"HSE06": 1.32, "DD-PBE0": 1.33, "r²SCAN": 1.03, "PBEsol": 1.08}, "principal_values_in_HSE06_MHz": [-21.0, -20.8, -17.0], "axis_of_b_in_HSE06": "0.28 0.72 0.63", "quadrupole_coupling_eQVzz/h_MHz": {"HSE06": -5.05, "DD-PBE0": -5.05, "r²SCAN": -5.08, "PBEsol": -5.26}, "η_in_HSE06": 0.39}, {"nucleus": "¹⁷O", "count": 1, "place_Å": "1.23 -2.00 1.49", "from_the_nearest_atom_with_the_most_spin_Å": 2.73, "neighbours": "4 Al at 1.87 to 2.01 Å", "spin_on_each_atom": {"HSE06": 0.018, "DD-PBE0": 0.016, "r²SCAN": 0.021, "PBEsol": 0.028}, "spin_in_its_sphere_in_HSE06": {"s": 0.001, "p": 0.015}, "isotropic_a_MHz": {"HSE06": -4.22, "DD-PBE0": -4.41, "r²SCAN": -5.01, "PBEsol": -3.08}, "core's_part_of_a_in_HSE06_MHz": 2.51, "axial_b_MHz": {"HSE06": -3.4, "DD-PBE0": -3.14, "r²SCAN": -3.99, "PBEsol": -4.78}, "principal_values_in_HSE06_MHz": [-11.0, -0.83, -0.81], "axis_of_b_in_HSE06": "0.48 -0.49 0.73", "quadrupole_coupling_eQVzz/h_MHz": {"HSE06": 2.3, "DD-PBE0": 2.33, "r²SCAN": 2.15, "PBEsol": 2.02}, "η_in_HSE06": 0.44}, {"nucleus": "¹⁷O", "count": 1, "place_Å": "1.03 -2.14 -2.87", "from_the_nearest_atom_with_the_most_spin_Å": 2.66, "neighbours": "4 Al at 1.86 to 1.98 Å", "spin_on_each_atom": {"HSE06": 0.018, "DD-PBE0": 0.016, "r²SCAN": 0.022, "PBEsol": 0.031}, "spin_in_its_sphere_in_HSE06": {"s": 0.001, "p": 0.016}, "isotropic_a_MHz": {"HSE06": -3.54, "DD-PBE0": -3.75, "r²SCAN": -4.5, "PBEsol": -2.49}, "core's_part_of_a_in_HSE06_MHz": 2.63, "axial_b_MHz": {"HSE06": -3.59, "DD-PBE0": -3.3, "r²SCAN": -4.36, "PBEsol": -5.43}, "principal_values_in_HSE06_MHz": [-10.7, 0.06, 0.04], "axis_of_b_in_HSE06": "-0.13 0.65 0.75", "quadrupole_coupling_eQVzz/h_MHz": {"HSE06": 2.5, "DD-PBE0": 2.54, "r²SCAN": 2.33, "PBEsol": 2.14}, "η_in_HSE06": 0.45}, {"nucleus": "¹⁷O", "count": 1, "place_Å": "-1.25 2.27 1.52", "from_the_nearest_atom_with_the_most_spin_Å": 4.06, "neighbours": "3 Al at 1.85 to 2.02 Å and 1 Hf at 1.97 Å", "spin_on_each_atom": {"HSE06": 0.015, "DD-PBE0": 0.013, "r²SCAN": 0.019, "PBEsol": 0.025}, "spin_in_its_sphere_in_HSE06": {"s": 0.001, "p": 0.014}, "isotropic_a_MHz": {"HSE06": -4.83, "DD-PBE0": -4.99, "r²SCAN": -5.53, "PBEsol": -4.12}, "core's_part_of_a_in_HSE06_MHz": 2.32, "axial_b_MHz": {"HSE06": -2.94, "DD-PBE0": -2.67, "r²SCAN": -3.63, "PBEsol": -4.39}, "principal_values_in_HSE06_MHz": [-10.7, -1.95, -1.83], "axis_of_b_in_HSE06": "-0.54 0.81 0.23", "quadrupole_coupling_eQVzz/h_MHz": {"HSE06": 2.19, "DD-PBE0": 2.2, "r²SCAN": 2.1, "PBEsol": 2.04}, "η_in_HSE06": 0.87}], "agreement_between_methods": {"about": "Each is against HSE06. The overlap is 1 − Σ|s − s′|/Σ(|s| + |s′|) over all atoms, and is 1 where their spins are the same. The counts and the mean are over the shells above that have a principal value of 5 MHz or more in HSE06, and the mean is of the changes' sizes, in the principal value whose axis lies nearest to that of HSE06's largest.", "DD-PBE0": {"overlap_of_the_atoms'_spins": 0.98, "shells_with_the_same_sign_of_a": "8 of 8", "same_strongest_shell": true, "mean_change_in_the_largest_principal_value_percent": 2}, "r²SCAN": {"overlap_of_the_atoms'_spins": 0.97, "shells_with_the_same_sign_of_a": "8 of 8", "same_strongest_shell": true, "mean_change_in_the_largest_principal_value_percent": 14}, "PBEsol": {"overlap_of_the_atoms'_spins": 0.91, "shells_with_the_same_sign_of_a": "8 of 8", "same_strongest_shell": true, "mean_change_in_the_largest_principal_value_percent": 13}}, "host_crystal": {"space_group": "R-3c", "primitive_cell_Å": ["-4.7596 0.0000 0.0000", "2.3798 -4.1219 0.0000", "-2.3798 1.3740 4.3321"], "supercell_matrix": [[-2, -3, -1], [0, 2, -1], [3, 0, -1]], "nearest_image_Å": 12.7}, "run_times": ["a rough start in PBEsol or PBEsol+U, an HSE06 relaxation, and the couplings in HSE06 and then in the three other methods, in VASP (190 atoms): 3,774 s on 16 vCPUs (AMD EPYC)."]}